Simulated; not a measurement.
{"formula": "Ag2CdP2S6", "space_group": "C2/c", "property": "band gap under pressure", "method": {"name": "r²SCAN+rVV10, from cells of slightly less and more volume with the shape and atoms relaxed, at 0 K", "program": "dft", "known_error": "In our tests of r²SCAN on nine mostly stiff crystals without moments, the gap's dE/d ln V was on average 1.0 eV from the measured one and its dE/dP 7 meV per GPa, though a soft crystal's error per GPa can be many times that."}, "notes": ["Its molecules, chains or layers are only weakly bound to one another, so the modulus, and any slope per GPa, is rough.", "The remaining notes are on the crystal's structure and ground state.", "r²SCAN+rVV10 puts Cu's and Ag's filled d levels too high, so such a compound's gap is typically 0.6 to 1.1 eV too narrow, and can close."], "structure": {"cell": {"a": 6.409, "b": 11.092, "c": 13.393, "beta": 98.34}, "sites": [["Ag", "8f", 0.0422, 0.0831, 0.3644], ["Cd", "4e", 0, 0.4209, 0.25], ["P", "8f", 0.0309, 0.2492, 0.8357], ["S", "8f", 0.068, 0.4106, 0.6161], ["S", "8f", 0.1373, 0.1108, 0.6152], ["S", "8f", 0.1539, 0.2729, 0.122]], "relaxed_in": "r²SCAN+rVV10", "starting_structure": "a calculated one from the Materials Cloud three-dimensional crystals database, as copied in the data set Massive Atomic Diversity"}, "values": {"gap_slope_with_pressure_meV_per_GPa": 39.3, "gap_slope_with_log_volume_eV": -1.36, "least_direct_gap_slope_with_log_volume_eV": -1.36, "hydrostatic_bulk_modulus_GPa": 34.5}, "ground_state": {"method": "r²SCAN+rVV10", "program": "dft", "energy_above_hull_meV_per_atom": 0, "band_gap_eV": 2.25, "magnetic_order": "none"}, "notes_on_the_results": {"notes": ["With 2% less and more volume (steps of 0.02 in ln V), and the shape and atoms relaxed, the pressure changes by +0.77 and −0.61 GPa, which is a bulk modulus of 34.5 GPa. Each 1% of volume changes a by 0.16%, b by 0.14% and c by 0.71%, and the angles too.", "The r²SCAN+rVV10 gap changes by +27 meV when squeezed and by −27 meV when stretched, so dE/d ln V is −1.36 eV and dE/dP is 39.3 meV per GPa.", "The gap stays direct, so the least direct gap has nearly the same slope."]}, "run_times": {"this_property": ["r²SCAN+rVV10 relaxation in a fixed cell, 9 runs (22 atoms, 108 k-points): from 19 s to 45 s (both of those: 3 steps) on 16 vCPUs, summing to 4.9 min.", "r²SCAN+rVV10 single point with band energies, 3 runs (22 atoms, 24 k-points): from 13 s (bands at 32 k-points) to 18 s (bands at 45 k-points) on 16 vCPUs (Intel Xeon), summing to 44 s.", "Together these used 90 vCPU-minutes."]}}